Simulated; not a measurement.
{"formula": "Ca2SiO4", "space_group": "P2_1/m", "property": "orbital make-up of the electronic states", "method": {"name": "r²SCAN, with Löwdin's projections of the states", "program": "our DFT code", "known_error": "In our tests on 61 crystals, our DFT code and VASP agreed within 0.05 eV on a centre and 1 point on a share nine times in ten, but another choice of orbitals often changes a share by 10 to 60% of itself, and typically moves a centre by 0.1 eV, or by 0.3 for an early metal's d and 0.7 for a metal's p."}, "notes": ["Our DFT code projects the states on free atoms' orbitals, made orthogonal by Löwdin's method, and our own script averages over energy, so counts and shares are approximate.", "A shell's centre is the mean energy of the middle 80% of its filled states, over all its element's atoms, and its marks are the means around their 10% and 90% points. Its count includes its share of the bonds, so a formally empty shell has one too.", "What a shell has below the lowest energy that is counted, as in the 2s bands of N, O and F, is left out, so its count can be short.", "Energies are from the valence-band top, and states are counted down to −12 eV. A shell may have gaps between its marks, so its centre is a mean and needn't be a level. Weight in a distant band can pull a mark far out, and the centre too.", "The shares of the highest filled and the lowest empty state are means over any states that are degenerate with them. Those within 0.3 eV can differ, since a flatter band nearby can outweigh that state.", "The empty d shell of Ca is projected on for the shares, and not for the counts.", "The d shell of Ca is wide enough to take in part of the neighbours' states, so its weight in the filled states can be too high.", "The remaining notes are on the crystal's structure and ground state.", "The gap in r²SCAN is typically 20 to 30% too narrow, by our tests."], "caution": "Some of these results are doubtful; see the notes after them.", "values": {"filled_shells": {"Si 3p": {"electrons_per_atom": 0.9, "centre_eV": -3.75, "lower_mark_eV": -4.2, "upper_mark_eV": -2.4}, "O 2p": {"electrons_per_atom": 5.3, "centre_eV": -2.22, "lower_mark_eV": -4.5, "upper_mark_eV": -0.6}}, "shares_within_0.3_eV_of_the_valence_band_top_percent": {"O 2p": 96, "Ca 3d": 2, "the rest": 2}, "shares_within_0.3_eV_of_the_conduction_band_bottom_percent": {"Ca 3d": 14, "O 2p": 3, "the rest": 84}, "shares_of_the_highest_filled_state_percent": {"O 2p": 98, "the rest": 2}, "shares_of_the_lowest_empty_state_percent": {"Ca 3d": 11, "O 2p": 1, "the rest": 88}}, "structure": {"cell": {"a": 5.308, "b": 6.992, "c": 5.472, "beta": 115.65}, "sites": [["Ca", "2a", 0, 0, 0], ["Ca", "2e", 0.2895, 0.25, 0.649], ["Si", "2e", 0.6474, 0.25, 0.3479], ["O", "2e", 0.3046, 0.25, 0.226], ["O", "2e", 0.7629, 0.25, 0.6823], ["O", "4f", 0.2406, 0.5618, 0.7463]], "relaxed_in": "r²SCAN", "starting_structure": "a calculated one from the Alexandria database"}, "ground_state": {"method": "r²SCAN", "program": "our DFT code", "energy_above_hull_meV_per_atom": 35, "magnetic_order": "none"}, "notes_on_the_results": {"notes": ["The rest of the states lies in shells that aren't named, such as most elements' outer s, or in no orbital, as between the atoms. At the conduction-band bottom it is so large that the named shells are a poor description. Most metals' empty p shells aren't projected on, so their neighbours' counts and shares take in part of that weight.", "The remaining notes are on the crystal's structure and ground state.", "The crystal lies 35 meV per atom above another structure of this formula, a measured one (COD 9014595) in space group Pnma."]}, "run_times": {"this_property": ["Our DFT code, r²SCAN single point with density of states, 2 runs (14 atoms, 120 k-points, 1,056-point k-mesh for the density of states): 20 to 21 s each on 16 vCPUs (AMD EPYC).", "Of these, the runs added for the analysis of the shells (methods run: r²SCAN) used 5.3 vCPU-minutes.", "Of these, the runs added for the analysis of the band edges (methods run: r²SCAN) used 5.6 vCPU-minutes.", "A calculation may also rest on runs that weren't added for it."]}}